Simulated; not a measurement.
{"formula": "Sc6AsS4", "space_group": "Cmcm", "property": "surface energy and work function", "of": {"face": "(0 0 1)", "terminations": ["Sc, with S at 0.96 Å beneath it as cut", "S, with Sc at 0.72 Å and ScAs at 2.29 Å beneath it as cut"]}, "method": {"name": "r²SCAN on a slab", "program": "dft", "known_error": "In our r²SCAN tests, work functions were 0.2 eV too low on average and up to 0.7 (37 faces of 16 crystals), and five elements' mean surface energies within 21% of measurement; compounds' are untested."}, "notes": ["The surface stress is rough: in our test on one face of a metal, it went from 0.8 to 1.9 N/m with the mesh and the thickness.", "The cut breaks 31.6 Sc–Sc (3.51 to 3.60 Å), 18.1 Sc–S (2.54 to 2.58 Å) and 4.5 Sc–As (3.16 Å) bonds per nm², for the two new faces together.", "The slab's two sides differ, so its energy and stress are their means, and any pair of numbers is in the order of the terminations.", "The slab is bare and stoichiometric. A learned potential (PET-OMat) chose its cut and starting positions, from which r²SCAN relaxed it, with its middle held. A reconstruction may have been missed, and no other thickness was tried."], "values": {"mean_surface_energy_J_per_m2": 1.13, "work_function_eV": [2.98, 3.98], "mean_tensile_surface_stress_averaged_over_directions_N_per_m": 0.8, "outer_atoms_move_out_from_slab_middle_A": [{"Sc": -0.35}, {"S": 0.07}]}, "structure": {"cell": {"a": 3.679, "b": 12.037, "c": 18.433}, "sites": [["Sc", "4a", 0, 0, 0], ["Sc", "4c", 0, 0.1661, 0.25], ["Sc", "8f", 0, 0.2726, 0.5921], ["Sc", "8f", 0, 0.4494, 0.1648], ["As", "4c", 0, 0.8287, 0.25], ["S", "8f", 0, 0.0862, 0.1258], ["S", "8f", 0, 0.3595, 0.0398]], "relaxed_in": "r²SCAN", "starting_structure": "a calculated one from the Alexandria database", "slab": {"atoms": 22, "thickness_A": 18.4, "surface_cell": {"a": 3.68, "b": 6.29, "gamma": 73.0}}}, "ground_state": {"method": "r²SCAN", "program": "dft", "energy_above_hull_meV_per_atom": 13, "magnetic_order": "none"}, "notes_on_the_results": {"notes": ["Another cut of this face gives 1.11 J/m².", "Another cut of this face gives 1.09 J/m²."]}, "run_times": {"this_property": ["The learned potential PET-OMat, first guess at the structure, which DFT may not use (22 atoms): 10 s on 4 vCPUs (AMD EPYC).", "The learned potential PET-OMat, screening and relaxations of candidate slabs, 4 runs: from 8 s (at most 112 atoms) to 4.1 min (at most 112 atoms, 13 faces) on 16 vCPUs (AMD EPYC), summing to 5.9 min.", "r²SCAN relaxation in a fixed cell, 5 runs (cell with vacuum): from 43 s (22 atoms, 60 k-points, 6 steps) to 6.1 min (132 atoms, 6 k-points, 7 steps) on 16 vCPUs, summing to 12 min.", "r²SCAN single point, 9 runs: from 37 s (22 atoms, 540 k-points) to 3.2 min (44 atoms, 75 k-points, cell with vacuum) on 16 vCPUs, summing to 18 min.", "r²SCAN single point (22 atoms, 504 k-points): 4.0 min on 4 vCPUs (Intel Xeon Platinum 8488C).", "Together these used 9.8 vCPU-hours.", "These runs were for 5 cuts of its faces together."]}}